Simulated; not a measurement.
{"formula": "LaGaO3", "space_group": "P4/mbm", "property": "spin–orbit splittings at the band edges", "method": {"name": "r²SCAN with spin–orbit coupling", "program": "dft", "known_error": "In our tests on 11 semiconductors with no atom heavier than tellurium, r²SCAN's split-off energies were typically 5% under the measured ones (in Carrier and Wei, arXiv:cond-mat/0403409), while its gaps are usually too narrow, and its spin splittings have had only one test against measurement (Sakano et al., arXiv:1205.3005)."}, "notes": ["The bands, and so the gap, were made self-consistent with spin–orbit coupling, with no atom moved.", "The crystal has an inversion, which with time reversal keeps every level twofold, so no band's spins are split.", "The remaining notes are on the crystal's structure and ground state.", "The gap in r²SCAN is typically 20 to 30% too narrow, by our tests."], "structure": {"cell": {"a": 5.464, "c": 3.935}, "sites": [["La", "2c", 0, 0.5, 0.5], ["Ga", "2a", 0, 0, 0], ["O", "2b", 0, 0, 0.5], ["O", "4g", 0.2061, 0.7061, 0]], "relaxed_in": "r²SCAN", "starting_structure": "a calculated one from the Alexandria database"}, "values": {"r²SCAN_gap_without_the_coupling_eV": 3.86, "r²SCAN_gap_with_the_coupling_eV": 3.86, "valence_top_at": "Z", "conduction_bottom_at": "Γ", "valence_spin_splitting_meV": 0, "valence_spin_splitting_coefficient_α_eV_Å": 0, "conduction_spin_splitting_meV": 0, "conduction_spin_splitting_coefficient_α_eV_Å": 0}, "measured": ["Measured on LaGaO3 (orthorhombic perovskite, Pnma): band gap 4.4 eV.", "Measured on LaGaO3 (Pnma): band gap 4.4 eV."], "ground_state": {"method": "r²SCAN", "program": "dft", "energy_above_hull_meV_per_atom": 23, "magnetic_order": "none"}, "notes_on_the_results": {"notes": ["Without the coupling, neither edge is a threefold level that lies clear of the other bands, so no split-off energy is given.", "The remaining notes are on the crystal's structure and ground state.", "The crystal's relaxation began in space group Pmc2_1 with 10 atoms in the primitive cell, and ended within 0.03 Å of the higher symmetry of space group P4/mbm.", "The crystal lies 23 meV per atom above another structure of this formula, a measured one (COD 1526869) in space group Pnma."]}, "run_times": {"this_property": ["r²SCAN+SOC single point with band energies (10 atoms, 72 k-points, with a search for the band edges over many further k-points): 8 s on 16 vCPUs (AMD EPYC)."]}}